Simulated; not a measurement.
{"property": "XPS core-level shifts at a defect", "host": "zinc-blende InP", "formula": "InP", "space_group": "F-43m", "defect": "Sb on a site of In", "symbol": "Sb_In(+2)", "charge": 2, "series": ["Core-level shifts of the host's atoms around a guest on a site of In in zinc-blende InP"], "method": "Every value is calculated by DFT, and not measured, in the plane-wave PAW program VASP 6.6.1. The cell has 216 sites, on a lattice from r²SCAN in our DFT code, with one mean-value k-point, a cutoff of 320 eV and the PAW files In, P_GW and Sb_d_GW. The In that gets a hole has In_d instead, whose d shell is in the valence, both with the hole and without, but not in the relaxation or the table of atoms. The start is the lowest state of this charge in an earlier search of many sites, shapes and spins, in r²SCAN and HSE06. Its relaxation is in the meta-GGA r²SCAN, as a closed shell. That state's bonds, charges and core levels are used to choose at most three atoms, within 5.5 Å of the defect. On that structure, r²SCAN, the screened hybrid HSE06 and the GGA PBEsol give each one's binding energy as the difference of two total energies (ΔSCF), without and with a whole core hole. Its electron leaves the cell, the valence electrons relax, and the atoms and the other core electrons are held. The hole has no spin, and there is no spin–orbit coupling. Such an energy holds a constant of the PAW file, so only its shift is given, from a reference in the same supercell. Our own code aligns each cell with the perfect one by its far atoms' core levels, and takes out the potential of a charged defect's images, as Kumagai and Oba's point charges (Phys. Rev. B 89, 195205) in the crystal's calculated static permittivity. Bader charges are from critic2, with the smooth valence density summed in the whole density's basins, so they can differ from all-electron ones. The warm-ups start from neutral atoms' density, which in a charged cell draws a harmless warning from VASP's mixer (BRMIX).", "definitions": "A positive shift is to a higher binding energy. It's that between two peaks of one sample, with one Fermi level, in the limit of few defects. A defect that moves the Fermi level also moves all the peaks together, which isn't counted. A charged defect's own potential is counted, with no screening by free carriers or by a nearby defect of the other sign. The initial-state part is from the Kohn–Sham core level in the ground state, and the screening part is the rest, which is negative where the electrons screen the hole better than at the reference. The final state is the one that an SCF with a closed shell reached, and there are no satellites, widths or intensities. Few atoms lie beside a dilute defect, so a shift doesn't show that its peak could be seen. A small v is a vacancy.", "lab_check": "This method missed its lab check, whose mark was a mean miss of 25%. On 36 shifts of a host's atom with one or two known bonds changed, r²SCAN's mean miss was 0.63 eV, or 56% of the measured shifts' mean size (59% in HSE06 and 52% in PBEsol). Of the 34 that were measured at 0.3 eV or more, it gave 33 the right sign and 1 almost no shift, but it gave the smaller shift of Si–H in silicon the wrong sign. All are lines of O, C, Si, Ge or As, so no metal's line was checked, and none was measured at a lone defect in a bulk crystal. They are of the same bond at a surface, at an interface or in a film, where its strain, screening and charge differ. Our shift was too large in 13 of the 14 where our defect was charged (mostly O–H), and too small in 15 of the 22 where it was neutral. On 6 shifts between two forms of a guest, mostly in heavily doped or implanted samples, r²SCAN's mean miss was 2.55 eV (89%), with every sign right. Most of that miss is from two shifts in SiO₂ between forms of opposite charge, which it made about 2.5 times too large.", "known_error": "In our tests in r²SCAN, a cell about twice as large moved 35 shifts at 16 charged defects by a mean 0.02 eV (1.5% of their mean size) and at most 0.08, and 12 shifts at 6 neutral ones by a mean 0.04 eV (6%) and at most 0.15, at a deep defect in silicon. A cutoff of 600 eV with harder PAW files for the light elements moved 20 shifts by a mean 0.01 eV (0.7%). Like atoms' core levels in the perfect cells differ by up to 0.04 eV, and mostly by under 0.01, so a shift of under 0.1 eV means little. Searching 47 defects again, with three times the random moves, found a state that was over 0.1 eV lower at 5 of their 154 stable charges (3%), all in oxides.", "notes": ["Sb's own line isn't given, as this defect is the reference for Sb's other forms in this crystal.", "With one k-point, atoms that should be alike beside a deep defect in silicon can differ in their places and shifts, and the most shifted of them is the one given. This host's narrow gap probably gives it the same error.", "In our tests on a few gas molecules, the frozen core of this PAW file for P made P 2p shifts about 8% larger than all-electron ΔSCF's in PySCF."], "lines": [{"line": "P 2p", "atom": "P4", "which": "the P whose bonds the defect changes most, or one of several such, which is on or near a site of its own, 2.5 Å from the nearest part of the defect", "neighbours_in_r²SCAN": "1 Sb at 2.52 Å and 3 In at 2.63 Å", "Bader_charge_in_r²SCAN_e": -0.72, "against": "the line of P in the perfect crystal", "shift_eV": {"r²SCAN": 1.15, "HSE06": 1.2, "PBEsol": 1.04}, "agreement_between_methods": "The three methods agree on the sign. They span 0.16 eV, or 14% of their mean size.", "parts_in_r²SCAN_eV": {"initial_state": 1.24, "screening": -0.09}, "alignment_and_images_included_in_r²SCAN_eV": 0.35, "reference_sites_in_r²SCAN": [{"neighbours": "4 In at 2.56 Å", "Bader_charge_e": -0.82}]}, {"line": "In 3d", "atom": "In16", "which": "of the In at and around the defect, the one with the largest initial-state shift, which is on or near a site of its own, 4.2 Å from the nearest part of the defect", "neighbours_in_r²SCAN": "4 P at 2.54 to 2.63 Å", "Bader_charge_in_r²SCAN_e": 0.82, "against": "the line of In in the perfect crystal", "shift_eV": {"r²SCAN": 0.55, "HSE06": 0.57, "PBEsol": 0.52}, "agreement_between_methods": "The three methods agree on the sign. They span 0.05 eV, or 9% of their mean size.", "parts_in_r²SCAN_eV": {"initial_state": 0.56, "screening": -0.01}, "alignment_and_images_included_in_r²SCAN_eV": 0.34, "reference_sites_in_r²SCAN": [{"neighbours": "4 P at 2.56 Å", "Bader_charge_e": 0.82}]}], "structure_in_r²SCAN": {"shape": "One Sb lies on a 4-fold site of In, with 4 P at 2.52 Å.", "largest_force_eV_per_Å": 0.02, "triplet_above_the_closed_shell_at_this_structure_and_k_point_eV": 1.16, "nearest_and_most_shifted_atoms": {"columns": "atom, x, y and z (Å from the defect's middle), Bader charge (e), and initial-state shift (eV; In 3d and P 2p) from its own site in the perfect crystal, or for one of the defect's own atoms from its reference. The initial-state shifts of In are rough here, with the d shell frozen, which has moved them by up to 0.6 eV, or more than their size", "rows": ["Sb1 0.000 0.000 0.000 +0.83 –", "P2 1.454 -1.456 -1.451 -0.72 +1.24", "P3 -1.451 -1.456 1.455 -0.72 +1.24", "P4 1.457 1.451 1.456 -0.72 +1.24", "P5 -1.455 1.455 -1.456 -0.72 +1.24", "In6 -2.977 2.980 0.056 +0.82 +0.58", "In7 -0.055 2.980 2.979 +0.82 +0.58", "In8 2.978 2.980 -0.057 +0.82 +0.58", "In9 2.979 0.056 -2.980 +0.82 +0.58", "In10 -2.980 0.056 2.979 +0.82 +0.58", "In11 -2.980 -2.979 -0.057 +0.82 +0.58", "In12 0.056 2.981 -2.980 +0.82 +0.58", "In13 0.059 -2.980 2.981 +0.82 +0.58", "In14 2.981 -2.980 0.058 +0.82 +0.58", "In15 -0.058 -2.981 -2.981 +0.82 +0.58", "In16 -2.982 -0.056 -2.980 +0.82 +0.58"]}, "primitive_cell_Å": ["2.9534 -2.9534 0.0000", "-2.9534 0.0000 -2.9533", "2.9534 2.9534 0.0000"], "supercell_matrix": [[-3, -6, -3], [-3, 0, 3], [-3, 0, -3]], "nearest_image_Å": 17.7}, "run_times": ["r²SCAN relaxation in VASP, with core levels and a triplet's single point (216 atoms): 793 s on 16 vCPUs (AMD EPYC).", "r²SCAN relaxation of the perfect cell in VASP, with core levels (216 atoms): 286 s on 16 vCPUs (Intel Xeon).", "r²SCAN single point in VASP, and its Bader charges in critic2, 2 runs (216 atoms): 446 to 559 s each on 16 vCPUs (AMD EPYC).", "r²SCAN single points without a core hole and with each, in VASP, from a semilocal warm-up, 4 runs (216 atoms): 763 to 3,150 s each on 16 vCPUs (AMD EPYC).", "HSE06 single point without a core hole, in VASP, from a semilocal warm-up, 4 runs (216 atoms): 2,159 to 3,530 s each on 16 vCPUs (AMD EPYC, Intel Xeon).", "HSE06 single point with a core hole, in VASP, from a semilocal warm-up, 4 runs (216 atoms): 2,287 to 3,673 s each on 16 vCPUs (AMD EPYC).", "PBEsol single points without a core hole and with each, in VASP, from a semilocal warm-up, 4 runs (216 atoms): 291 to 1,152 s each on 16 vCPUs (AMD EPYC).", "PBEsol single point without a core hole, in VASP, from a semilocal warm-up (216 atoms): 126 s on 16 vCPUs (Intel Xeon)."]}